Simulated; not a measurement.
{"formula": "La3TiAl8", "space_group": "R3m", "property": "relaxed structure and formation energy", "method": {"name": "r²SCAN", "program": "dft", "known_error": "On alloys and other crystals with few anions or none in our tests, it missed measured formation enthalpies by 0.05 eV per atom and volumes by 1.5% on average. Its competing phases and elements may have used any of our builds. Put on one zero, their energies agreed within 0.13 meV per atom in nine of ten, but about one magnetic run in fifty ended in another state."}, "notes": ["A learned potential took the relaxation's first steps, and DFT finished it. No distortion of lower symmetry was looked for, except any that an order of spins or orbitals brings, so the crystal may be unstable against one.", "The hull is built from a list of measured and predicted phases of these elements, in the same method. Most of those were relaxed by a learned potential and then loosely by DFT, which in a few left the potential's cell as it was.", "In our tests the cohesive energies of 22 transition metals missed by 0.4 eV per atom on average, and a compound carries its elements' errors in proportion.", "The states at the Fermi level are averaged over about 0.1 eV.", "A label such as La1 counts that element's sites, in the structure's order.", "The formation energy is relative to double hcp La, ω-Ti (lower in r²SCAN than its usual form) and fcc Al.", "Our list of phases has no other structure of this formula, so none was compared.", "r²SCAN can give a metal moments that are too large, or that the real one lacks, and can choose the wrong order."], "structure": {"cell": {"a": 5.611, "c": 27.785}, "sites": [["La", "3a", 0, 0, 0], ["La", "3a", 0, 0, 0.1263], ["La", "3a", 0, 0, 0.5034], ["Ti", "3a", 0, 0, 0.6243], ["Al", "3a", 0, 0, 0.3135], ["Al", "3a", 0, 0, 0.8145], ["Al", "9b", 0.1661, 0.8339, 0.8999], ["Al", "9b", 0.1676, 0.8324, 0.3946]], "relaxed_in": "r²SCAN", "before_relaxation": {"source": "a guess, made by putting other elements into a known structure and scaling its cell", "space_group": "R3m", "cell": {"a": 5.582, "c": 27.406}, "sites": [["La", "3a", 0, 0, 0], ["La", "3a", 0, 0, 0.1256], ["La", "3a", 0, 0, 0.5014], ["Ti", "3a", 0, 0, 0.6257], ["Al", "3a", 0, 0, 0.3129], ["Al", "3a", 0, 0, 0.8132], ["Al", "9b", 0.1664, 0.8336, 0.8981], ["Al", "9b", 0.1674, 0.8326, 0.3948]]}}, "values": {"formation_energy_eV_per_atom": -0.422, "energy_above_hull_meV_per_atom": 102, "cohesive_energy_eV_per_atom": 4.19, "band_gap_eV": 0.0, "states_at_fermi_level_per_eV_per_atom": 0.49, "unenhanced_sommerfeld_coefficient_mJ_per_K2_per_mol_of_atoms": 1.16, "density_g_per_cm3": 4.47, "volume_Å3_per_atom": 21.04, "magnetic_order": "ferromagnetic", "kind_of_order_is_decided_in_this_method": true, "net_moment_μB_per_formula_unit": 1.73, "dimensions_of_bonding": 3, "is_polar": true, "nearest_neighbours_Å": {"Al–Al": 2.76, "La–Al": 3.22, "Ti–Al": 3.23}, "neighbours": {"La1": "12 Al (3 at 3.22, 6 at 3.28 and 3 at 3.29 Å), 3 Ti at 3.45 Å and 1 La at 3.51 Å", "La2": "12 Al (3 at 3.29, 6 at 3.34 and 3 at 3.39 Å) and 4 La (3 at 3.46 and 1 at 3.51 Å)", "La3": "12 Al (3 at 3.30, 6 at 3.31 and 3 at 3.43 Å), 1 Ti at 3.36 Å and 3 La at 3.46 Å", "Ti": "12 Al (6 at 3.23 and 6 at 3.30 Å) and 4 La (1 at 3.36 and 3 at 3.45 Å)", "Al1": "6 Al (3 at 2.76 and 3 at 2.78 Å), 3 La at 3.29 Å and 3 Ti at 3.30 Å [icosahedron]", "Al2": "6 Al (3 at 2.87 and 3 at 2.90 Å) and 6 La (3 at 3.29 and 3 at 3.30 Å) [icosahedron]", "Al3": "6 Al at 2.76 to 2.87 Å, 4 La (1 at 3.22, 2 at 3.31 and 1 at 3.39 Å) and 2 Ti at 3.23 Å [icosahedron]", "Al4": "6 Al at 2.78 to 2.90 Å, 5 La (2 at 3.28, 2 at 3.34 and 1 at 3.43 Å) and 1 Ti at 3.30 Å [icosahedron]"}, "lowest_mixture_of_other_formulas": [{"formula": "LaAl2", "space_group": "Fd-3m", "share_of_atoms": 0.75, "formation_energy_eV_per_atom": -0.541, "structure_is_from": "the Materials Project"}, {"formula": "TiAl2", "space_group": "I4_1/amd", "share_of_atoms": 0.25, "formation_energy_eV_per_atom": -0.471, "structure_is_from": "the Materials Project"}], "energy_above_that_mixture_meV_per_atom": 102}, "run_times": {"relaxation_and_ground_state": ["The learned potential PET-MAD, first guess at the structure, which DFT may not use (12 atoms): 15 s on 4 vCPUs (AMD EPYC).", "r²SCAN single point, 4 runs (12 atoms): from 14 s (196 k-points, light settings) to 24 s (196 k-points, spin-polarised, light settings) on 4 vCPUs (AMD EPYC), summing to 76 s.", "r²SCAN single point, 8 runs (spin-polarised): from 13 s (24 atoms, 98 k-points, light settings) to 48 s (48 atoms, 100 k-points) on 16 vCPUs (AMD EPYC), summing to 3.1 min.", "r²SCAN relaxation, 2 runs (spin-polarised): 23 s (12 atoms, 196 k-points, 6 steps) and 23 s (24 atoms, 100 k-points, 4 steps) on 16 vCPUs (AMD EPYC).", "r²SCAN single point with band energies (12 atoms, 400 k-points, bands at 98 k-points, spin-polarised): 27 s on 16 vCPUs (AMD EPYC).", "Together these used 76 vCPU-minutes."]}}